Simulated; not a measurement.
{"formula": "Sm3SbO3", "space_group": "C2/m", "property": "phonon spectrum", "method": {"name": "harmonic phonons by finite displacements in r²SCAN", "program": "Our DFT code for the forces and phonopy 4.13 for the interpolation, with our own scripts for the force constants and sums", "known_error": "In our tests of r²SCAN on insulators without moments, the highest optical frequency at Γ, without any longitudinal shift, was typically 1.3% from the measured one (91 crystals) and the entropy at 298 K 1.2% (62), with nine in ten within about 6 and 4%, but one soft polar mode was 30% too low."}, "notes": ["The force constants are from frozen waves at 6 distinct wavevectors, on a superlattice that is at least 7 Å across.", "The LO–TO splitting is from Born charges and ε∞ found by perturbation theory in our DFT code with r²SCAN.", "The optical frequencies at Γ are without the shift of the longitudinal modes.", "On a superlattice under 10 Å across the displacements may be off by 5% or more, since it has few of the long waves on which they rest.", "The sums over the modes are given whether or not the crystal survives to each temperature, and leave out anharmonicity and thermal expansion.", "The sums also lack the part of the 4f electrons that are held in the core.", "An instability between the calculated wavevectors could be missed, as could a weak one to a uniform strain.", "The Debye temperature is that of a Debye spectrum with the same mean frequency, and can lie far from the usual one, which rests on the sound waves.", "The dispersion's lines are in the reciprocal axes of the conventional cell, and run from Γ up to the wave that doubles the primitive cell. A point with * is interpolated, which is least sure for the lowest branches, and can make a real mode imaginary. At ζ = 0 the longitudinal modes have their shift for that direction. On a superlattice under 10 Å across, a low mode with * can be off by half or more, as one was in our test of HfVGe.", "Wavevectors q are in the reciprocal axes of the conventional cell.", "Our tests of these vibrations against measurement had no crystal with a partly filled 4f shell in the core.", "The values leave out spin–orbit coupling.", "The remaining notes are on the crystal's structure and ground state.", "Sm is calculated as trivalent, with its 4f electrons held in the core, so their moment and levels are left out. Its PAW file is pslibrary's, regenerated with an added f projector that was set by agreement with VASP.", "Sm's empty 4f level may really lie below the conduction band, and narrow the gap.", "The ground state's values with spin–orbit coupling are our DFT code's without it, plus the changes that VASP finds in r²SCAN, since our DFT code can't add it with our PAW files that hold 4f electrons in the core."], "values": {"has_imaginary_modes": false, "highest_frequency_cm-1": 565, "optical_frequencies_at_gamma_cm-1": [50, 68, 72, 76, 86, 88, 92, 102, 103, 103, 105, 108, 109, 116, 121, 127, 140, 142, 155, 164, 176, 229, 244, 259, 309, 345, 366, 366, 372, 380, 382, 395, 403, 410, 456, 463, 467, 512, 527], "highest_longitudinal_frequency_at_gamma_cm-1": 564, "frequencies_at_zone_boundary_cm-1": {"q = (0, 0, 1/2)": [34, 36, 36, 40, 62, 71, 72, 88, 90, 90, 95, 99, 105, 108, 111, 115, 115, 117, 133, 143, 147, 160, 169, 184, 241, 251, 257, 308, 349, 361, 370, 372, 384, 390, 402, 410, 454, 455, 463, 503, 512, 529], "q = (1, 0, 1/2)": [48, 57, 59, 62, 72, 77, 78, 81, 83, 91, 92, 92, 102, 103, 110, 115, 117, 127, 128, 133, 146, 147, 171, 179, 226, 234, 282, 318, 349, 363, 372, 373, 380, 386, 398, 403, 438, 456, 468, 484, 537, 565], "q = (1, 0, 0)": [49, 50, 57, 60, 72, 72, 76, 85, 86, 87, 91, 100, 102, 110, 111, 117, 119, 126, 127, 138, 140, 149, 158, 187, 216, 241, 279, 320, 349, 364, 371, 374, 380, 388, 402, 405, 438, 448, 455, 493, 534, 550], "q = (1/2, 1/2, 1/2)": [70, 73, 76, 78, 88, 88, 93, 97, 102, 103, 106, 108, 112, 113, 122, 129, 135, 139, 162, 168, 176, 186, 198, 204, 213, 220, 242, 257, 346, 348, 359, 361, 382, 386, 395, 396, 452, 464, 475, 476, 522, 534], "q = (1/2, 1/2, 0)": [71, 71, 78, 79, 82, 85, 91, 99, 102, 104, 107, 108, 113, 114, 121, 122, 136, 139, 160, 174, 185, 187, 196, 197, 214, 221, 242, 257, 346, 349, 360, 360, 378, 389, 392, 397, 451, 466, 474, 477, 524, 532]}, "dispersion_cm-1": {"(ζ, 0, 0)": {"ζ = 0": [0, 0, 0, 50, 68, 72, 76, 86, 88, 92, 102, 103, 104, 108, 109, 114, 116, 121, 130, 142, 142, 164, 166, 176, 229, 259, 280, 309, 345, 366, 366, 372, 382, 388, 395, 403, 450, 456, 467, 485, 527, 555], "ζ = 1/2*": [32, 34, 55, 57, 61, 75, 82, 82, 85, 91, 91, 97, 103, 106, 111, 113, 118, 128, 135, 137, 149, 156, 161, 179, 225, 246, 277, 316, 348, 362, 371, 372, 383, 385, 399, 403, 449, 454, 456, 488, 529, 555], "ζ = 1": [49, 50, 57, 60, 72, 72, 76, 85, 86, 87, 91, 100, 102, 110, 111, 117, 119, 126, 127, 138, 140, 149, 158, 187, 216, 241, 279, 320, 349, 364, 371, 374, 380, 388, 402, 405, 438, 448, 455, 493, 534, 550]}, "(0, ζ, 0)": {"ζ = 0": [0, 0, 0, 50, 68, 72, 76, 86, 88, 102, 102, 103, 105, 108, 109, 116, 121, 121, 127, 140, 142, 155, 164, 176, 229, 244, 259, 309, 362, 366, 372, 380, 382, 395, 402, 410, 452, 456, 463, 467, 512, 527], "ζ = 1/2*": [70, 71, 76, 78, 84, 87, 92, 99, 102, 104, 105, 107, 113, 114, 120, 128, 136, 137, 160, 180, 181, 186, 192, 199, 215, 220, 242, 257, 345, 349, 360, 361, 375, 392, 394, 397, 454, 462, 472, 479, 528, 528], "ζ = 1": [49, 50, 57, 60, 72, 72, 76, 85, 86, 87, 91, 100, 102, 110, 111, 117, 119, 126, 127, 138, 140, 149, 158, 187, 216, 241, 279, 320, 349, 364, 371, 374, 380, 388, 402, 405, 438, 448, 455, 493, 534, 550]}, "(0, 0, ζ)": {"ζ = 0": [0, 0, 0, 50, 68, 72, 77, 86, 88, 92, 102, 103, 105, 108, 109, 116, 117, 121, 131, 142, 142, 164, 172, 176, 238, 254, 259, 309, 345, 366, 366, 372, 382, 395, 403, 410, 455, 456, 467, 490, 521, 527], "ζ = 1/4*": [19, 20, 33, 50, 55, 70, 82, 89, 91, 92, 94, 101, 105, 108, 110, 115, 117, 120, 132, 143, 144, 164, 168, 181, 240, 253, 258, 309, 347, 363, 368, 372, 383, 392, 403, 410, 455, 455, 465, 496, 518, 528], "ζ = 1/2": [34, 36, 36, 40, 62, 71, 72, 88, 90, 90, 95, 99, 105, 108, 111, 115, 115, 117, 133, 143, 147, 160, 169, 184, 241, 251, 257, 308, 349, 361, 370, 372, 384, 390, 402, 410, 454, 455, 463, 503, 512, 529]}}, "density_of_states": {"bin_width_cm-1": 40, "percent_of_modes": [1, 11, 23, 13, 8, 5, 3, 1, 4, 13, 3, 8, 2, 4, 0]}, "mean_frequency_cm-1": 229, "mean_frequency_by_element_cm-1": {"Sm": 126, "Sb": 105, "O": 373}, "debye_temperature_of_the_mean_frequency_K": 439, "widest_gap_cm-1": 24, "branch_groups": [{"branches": 28, "range_cm-1": [0, 320], "kinetic_energy_percent": {"Sm": 63, "Sb": 21, "O": 16}}, {"branches": 14, "range_cm-1": [344, 565], "kinetic_energy_percent": {"O": 97}}], "zero_point_energy_meV_per_atom": 42.6, "vibrational_free_energy_meV_per_atom": {"50 K": 42, "100 K": 38, "200 K": 22, "298 K": -5, "600 K": -126, "1000 K": -346}, "vibrational_entropy_J_per_K_mol_atoms": {"50 K": 3.5, "100 K": 10.4, "200 K": 21.7, "298 K": 29.9, "600 K": 46.2, "1000 K": 58.6}, "isochoric_heat_capacity_J_per_K_mol_atoms": {"50 K": 6.8, "100 K": 13.1, "200 K": 19.3, "298 K": 21.9, "600 K": 24.1, "1000 K": 24.6}, "isochoric_specific_heat_at_298_K_J_per_g_K": 0.247, "mean_on_site_force_constant_N_per_m": {"Sm": 177, "Sb": 87, "O": 142}, "rms_displacement_along_one_axis_at_298_K_Å": {"Sm": 0.077, "Sb": 0.085, "O": 0.088}, "rms_displacement_along_one_axis_at_0_K_Å": {"Sm": 0.033, "Sb": 0.038, "O": 0.058}, "rms_displacement_by_axis_at_298_K_Å": {"Sm": {"a": 0.079, "b": 0.072, "c": 0.081}, "Sb": {"a": 0.084, "b": 0.084, "c": 0.085}, "O": {"a": 0.089, "b": 0.079, "c": 0.095}}}, "structure": {"cell": {"a": 13.421, "b": 3.962, "c": 11.985, "beta": 118.65}, "sites": [["Sm", "4i", 0.1196, 0, 0.442], ["Sm", "4i", 0.1287, 0, 0.8987], ["Sm", "4i", 0.3446, 0, 0.7931], ["Sb", "4i", 0.379, 0, 0.3188], ["O", "4i", 0.0638, 0, 0.1991], ["O", "4i", 0.3105, 0, 0.5898], ["O", "4i", 0.3382, 0, 0.9876]], "relaxed_in": "r²SCAN", "starting_structure": "a measured one from the Crystallography Open Database"}, "ground_state": {"method": "r²SCAN", "program": "our DFT code", "energy_above_hull_meV_per_atom": 23, "magnetic_order_without_4f_moments": "none"}, "notes_on_the_results": {"notes": ["The zone's boundary is listed only where a wave doubles the cell. The softest mode there has 69% of its kinetic energy on Sm and 25% on Sb, and moves the atoms mostly along b.", "The remaining notes are on the crystal's structure and ground state.", "At its size, the gap in r²SCAN is typically 20 to 40% too narrow, by our tests, and can be under half the real one."]}, "run_times": {"this_property": ["Our DFT code, r²SCAN single point, 118 runs: from 22 s (14 atoms, 216 k-points) to 1.9 min (28 atoms, 108 k-points) on 16 vCPUs (AMD EPYC), summing to 2.1 h.", "Our DFT code, r²SCAN DFPT permittivity and Born charges with their ground state (14 atoms, 108 k-points, 1,024-point k-mesh for the field's response in a reduced basis): 12 min on 16 vCPUs (AMD EPYC).", "phonopy, phonon spectrum and thermal properties from given force constants (14 atoms): 6 s on 4 vCPUs (AMD EPYC).", "phonopy, phonon density of states from given force constants (14 atoms): 4 s on 4 vCPUs (AMD EPYC).", "phonopy, phonon dispersion from given force constants (14 atoms): 2 s on 4 vCPUs (AMD EPYC).", "Together these used 36 vCPU-hours."]}}